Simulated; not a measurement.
{"formula": "Fe2Ni5Cu", "space_group": "I4/mmm", "property": "electric field gradients and quadrupole couplings", "method": {"name": "r²SCAN", "program": "our DFT code", "known_error": "In our tests on 74 crystals, none a known magnet or with a U, 83 quadrupole couplings lay typically 10% from the measured ones, but small ones can be far off, and in four salts with nearly degenerate d orbitals Fe's Mössbauer splittings were mostly 1.6 to 3 times too large."}, "notes": ["The gradients are for atoms at rest. Vzz is the tensor's principal value of largest size. A coupling is the size of eQVzz/h, for the isotope's tabulated quadrupole moment Q (Stone, IAEA, INDC(NDS)-0833, 2021). A site's number counts its element's sites in the structure's order.", "The gradients are those of the magnetic state, whose order, uneven filling of the orbitals or slight distortion can give a site a gradient or an asymmetry that the structure's symmetry forbids. Where it makes a site's atoms differ, the largest is given. An NQR line leaves out the hyperfine field of that order, which would split it.", "The remaining notes are on the crystal's structure and ground state.", "r²SCAN puts the magnetic metals Cr, Fe and Co too low in energy beside many of their compounds, so one that has been made can seem unstable, most of all where that element is among its competing phases.", "r²SCAN can give a metal moments that are too large, or that the real one lacks, and can choose the wrong order."], "caution": "Some of these results are doubtful; see the notes after them.", "values": {"sites": {"Fe": {"Vzz_1e21_V_per_m2": -1.61, "asymmetry": 0.16}, "Ni1": {"Vzz_1e21_V_per_m2": -1.45, "asymmetry": 0.0, "isotope": "61Ni", "quadrupole_coupling_size_MHz": 5.68, "highest_NQR_line_MHz": 2.84}, "Ni2": {"Vzz_1e21_V_per_m2": -1.18, "asymmetry": 0.39, "isotope": "61Ni", "quadrupole_coupling_size_MHz": 4.62, "highest_NQR_line_MHz": 2.37}, "Cu": {"Vzz_1e21_V_per_m2": -1.22, "asymmetry": 0.0, "Vzz_axis": "along c", "isotope": "63Cu", "quadrupole_coupling_size_MHz": 6.46, "highest_NQR_line_MHz": 3.23}}}, "structure": {"cell": {"a": 5.037, "c": 6.921}, "sites": [["Fe", "4c", 0, 0.5, 0], ["Ni", "2a", 0, 0, 0], ["Ni", "8f", 0.25, 0.25, 0.25], ["Cu", "2b", 0, 0, 0.5]], "relaxed_in": "r²SCAN", "starting_structure": "a calculated one from the Alexandria database"}, "ground_state": {"method": "r²SCAN", "program": "our DFT code", "energy_above_hull_meV_per_atom": 35, "magnetic_order": "ferromagnetic"}, "notes_on_the_results": {"notes": ["By Löwdin's projections, Cu's d orbitals hold 9.73 electrons, and dxy + dx²−y² − (dxz + dyz)/2 − dz² is −0.02, with z along the axis of Vzz. These counts move charge from anions to cations, so they compare only between sites with like neighbours, and to about 0.03 electron. A positive imbalance makes Vzz more positive, but uneven p orbitals, which aren't counted, often outweigh it.", "The gradient at Ni1 and Ni2 is less sure than the known error says. In our repeats of gradients over 0.3 × 10²¹ V/m² that passed our other checks, our DFT code's and VASP's sizes differed by over a quarter at 17 of 48 sites of Ni and 12 of 44 of Ir, against 4% of all others.", "At Fe, Ni1 and Ni2, a coarser mesh of k-points may change the gradient by up to a quarter, or by 0.04 × 10²¹ V/m² where it is small."]}, "run_times": {"this_property": ["Our DFT code, r²SCAN single point with electric field gradients, 2 runs (8 atoms, spin-polarised): 49 s (13×13×13 k-mesh) and 1.8 min (17×17×17 k-mesh) on 16 vCPUs (AMD EPYC).", "Our DFT code, r²SCAN single point (8 atoms, 10×10×10 k-mesh, spin-polarised): 89 s on 4 vCPUs (AMD EPYC).", "Together these used 48 vCPU-minutes."]}}